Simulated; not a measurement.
{"formula": "Ru6PdP4", "space_group": "P-6m2", "property": "relaxed structure and formation energy", "method": {"name": "r²SCAN", "program": "dft", "known_error": "On compounds other than oxides and halides in our tests, it missed measured formation enthalpies by 0.06 eV per atom and volumes by 1.6% on average. Its competing phases and elements may have used any of our builds. Put on one zero, their energies agreed within 0.13 meV per atom in nine of ten, but about one magnetic run in fifty ended in another state."}, "notes": ["A learned potential took the relaxation's first steps, and DFT finished it. No distortion of lower symmetry was looked for, except any that an order of spins or orbitals brings, so the crystal may be unstable against one.", "The hull is built from a list of measured and predicted phases of these elements, in the same method. Most of those were relaxed by a learned potential and then loosely by DFT, which in a few left the potential's cell as it was.", "In our tests the cohesive energies of 22 transition metals missed by 0.4 eV per atom on average, and a compound carries its elements' errors in proportion.", "The states at the Fermi level are averaged over about 0.1 eV.", "A label such as Ru1 counts that element's sites, in the structure's order.", "The formation energy is relative to hcp Ru, fcc Pd (ferromagnetic in r²SCAN, unlike the real metal; the moments lower that metal by about 10 meV per Pd atom) and black P (measured enthalpies usually start from red P or else from white P, which lies higher).", "Our list of phases has no other structure of this formula, so none was compared."], "structure": {"cell": {"a": 7, "c": 3.483}, "sites": [["Ru", "3j", 0.5376, 0.4624, 0], ["Ru", "3k", 0.1933, 0.8067, 0.5], ["Pd", "1a", 0, 0, 0], ["P", "1c", "1/3", "2/3", 0], ["P", "3k", 0.8165, 0.1835, 0.5]], "relaxed_in": "r²SCAN", "before_relaxation": {"source": "a calculated one from the Alexandria database", "space_group": "P-6m2", "cell": {"a": 7.049, "c": 3.506}, "sites": [["Ru", "3j", 0.5375, 0.4625, 0], ["Ru", "3k", 0.1927, 0.8073, 0.5], ["Pd", "1a", 0, 0, 0], ["P", "1c", "1/3", "2/3", 0], ["P", "3k", 0.8158, 0.1842, 0.5]]}}, "values": {"formation_energy_eV_per_atom": -0.448, "energy_above_hull_meV_per_atom": 91, "cohesive_energy_eV_per_atom": 5.49, "band_gap_eV": 0.0, "states_at_fermi_level_per_eV_per_atom": 0.65, "unenhanced_sommerfeld_coefficient_mJ_per_K2_per_mol_of_atoms": 1.52, "density_g_per_cm3": 9.4, "volume_Å3_per_atom": 13.44, "magnetic_order": "none", "dimensions_of_bonding": 3, "is_polar": false, "nearest_neighbours_Å": {"Ru–P": 2.29, "Pd–P": 2.83}, "neighbours": {"Ru1": "5 P (4 at 2.44 and 1 at 2.48 Å) and 6 Ru (2 at 2.71 and 4 at 2.80 Å)", "Ru2": "4 P (2 at 2.29 and 2 at 2.43 Å), 6 Ru (4 at 2.80 and 2 at 2.94 Å) and 2 Pd at 2.92 Å [RuP₄ tetrahedron, angles 91 to 115°]", "Pd": "6 P at 2.83 Å and 6 Ru at 2.92 Å [PdP₆ trigonal prism]", "P1": "9 Ru (6 at 2.43 and 3 at 2.48 Å)", "P2": "6 Ru (2 at 2.29 and 4 at 2.44 Å) and 2 Pd at 2.83 Å"}, "shortest_distances_of_other_pairs_Å": {"Pd–Pd": 3.48}, "lowest_mixture_of_other_formulas": [{"formula": "Ru3P2", "space_group": "P-3m1", "share_of_atoms": 0.682, "formation_energy_eV_per_atom": -0.557, "structure_is_from": "Alexandria"}, {"formula": "RuPdP", "space_group": "P4/nmm", "share_of_atoms": 0.273, "formation_energy_eV_per_atom": -0.585, "structure_is_from": "our own calculations"}, {"formula": "Ru", "share_of_atoms": 0.045}], "energy_above_that_mixture_meV_per_atom": 91}, "notes_on_the_results": {"notes": ["Through its 5 P, Ru1 shares edges with 8 Ru and 2 Pd, and corners with 12 Ru (Ru–P–Ru 120 to 134°) and 4 Pd. Through its 4 P, Ru2 shares edges with 6 Ru and 2 Pd, and corners with 14 Ru (Ru–P–Ru 91 to 139°). Through its 6 P, Pd shares faces with 2 Pd, edges with 12 Ru, and corners with 12 Ru.", "No lower state came from starting with parallel or opposed spins."]}, "run_times": {"relaxation_and_ground_state": ["The learned potential PET-MAD, first guess at the structure, which DFT may not use (11 atoms): 13 s on 4 vCPUs (Intel Xeon).", "r²SCAN single point, 9 runs: from 10 s (11 atoms, 112 k-points, spin-polarised) to 63 s (22 atoms, 5×5×5 k-mesh, spin-polarised, light settings) on 4 vCPUs, summing to 4.6 min.", "r²SCAN single point, 3 runs (22 atoms, 180 k-points, spin-polarised, light settings): 25 to 42 s each on 16 vCPUs (AMD EPYC), summing to 1.7 min.", "r²SCAN relaxation (11 atoms, 297 k-points, 6 steps): 28 s on 4 vCPUs (AMD EPYC).", "r²SCAN relaxation (11 atoms, 686 k-points, 4 steps): 12 s on 16 vCPUs (AMD EPYC).", "r²SCAN single point with band energies (11 atoms, 396 k-points, bands at 158 k-points): 15 s on 16 vCPUs (AMD EPYC).", "Together these used 56 vCPU-minutes."]}}